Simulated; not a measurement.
{"fragment": "H2", "formula": "H2", "covered_by": "PhEt*, 4 in the cell, or 2.4 a nm²", "abbreviations": {"PhEt": "ethylbenzene, C8H10"}, "face": "Ru(10-15)", "about": "Part of a network of reactions for the thermal atomic layer deposition of Ru on itself. The slab was cut from the crystal at rev-vdW-DF2's lattice (a = 2.711, c = 4.276 Å), and is 7.2 Å thick, with its lowest 50% of atoms held. It has narrow (0001) terraces, between steps of both close-packed sorts. In rev-vdW-DF2's tests of this slab with Cl, CO and an adatom, a finer k-mesh than the energies' moved an energy of adsorption by up to 0.01 eV (0.6%), a wider cell (where the site was the same) by 0.01 eV (0.6%), and more held layers by 0.13 eV (7.0%), where the percentages are of those energies' mean size.", "method": "Plane-wave PAW DFT in our DFT code. rev-vdW-DF2 made the structures and vibrations, from starts that learned potentials proposed, and r²SCAN+rVV10, optB88-vdW and RPBE are single points on those structures. optB88-vdW is close kin to rev-vdW-DF2, so their agreement shows little. RPBE has no dispersion, so it binds large fragments too weakly, to the slab and to each other. A star marks what is adsorbed. Energies are electronic, with no zero-point energy unless they say so. PET-MAD ran with D3 dispersion. The slab is Ru100, with its lowest 50 atoms held, in a cell of 1.69 nm² by 25 Å, with a dipole correction. Its k-mesh is 2×2 shifted for structures and 2×2 shifted for energies, which are extrapolated from a Gaussian smearing of 0.2 eV. Each energy had a search for lower electronic states. rev-vdW-DF2's also tested for a magnet, and the other methods have spin only where it found one. In a bond or a structure the slab's atoms are marked (s) and the layer's (l), and z is from the slab's highest atom under the layer alone. Atoms count as bonded within 1.22 times the sum of their covalent radii plus 0.1 Å, and hollows of different stacking aren't told apart. Wavenumbers are with the slab held still, so by the reduced mass the stretch of a bond to one of its atoms is too low, by up to about half where that atom is much the lighter. The layer is held still too, so the stretch of a heavy atom's bond to one of its light atoms can be several times too low. The layer's copies are spectators, and whatever the equation names is added to them. Every structure has that same count, which stay whole on the slab but are arranged anew, and its energy is taken against the layer alone, as its own search arranged it, which needn't be the lowest way. What is added can squeeze the spectators into the rest of a small cell, which can cost more than on a wide face at this coverage. Only a metal atom that is added, bare or in a complex, may bond to spectators, and not if one of its ligands is their like. Any other bond to one counts as another species, and so as another step. Whether such a layer would form, or last at a process's temperature, isn't tested here.", "the_layer_alone_in_rev-vdW-DF2": {"copies_by_their_bonds": {"C to 1 Ru (×5)": 2, "C to 1 Ru (×5); C to 2 Ru": 1, "C to 1 Ru (×6)": 1}}, "known_errors": ["Against 9 binding energies of H, O and small molecules on Ru, Rh and Ir, derived from measurements, the mean absolute error was 0.33 eV (29% of the mean size) in rev-vdW-DF2, 0.49 (43%) in r²SCAN+rVV10, 0.33 (29%) in optB88-vdW and 0.29 (25%) in RPBE. In rev-vdW-DF2, all of them were too strong. RPBE's error is mostly that of NH₃ and two alkanes, which it binds too weakly or not at all. In rev-vdW-DF2, 7 differences between them of over 0.2 eV (0.61 on average) were 25% off, and 100% had the right sign. So rev-vdW-DF2 missed our pass mark (0.2 eV and 25%, with differences under 50% off and 85% right in sign). Trends between faces are barely tested. No measured case had a halogen, a precursor or a large ligand, or was on Mo or a compound.", "That check is of clean faces. Among spectators only two values were checked, water's binding among O on Ru and CO's barrier to burning among O on Rh (with 0.44 of a layer, against the measured 0.5), and the mean absolute error was 0.18 eV (20% of the mean size) in rev-vdW-DF2, 0.33 (37%) in r²SCAN+rVV10, 0.18 (21%) in optB88-vdW and 0.27 (30%) in RPBE. These are too few for a pass.", "A lower arrangement may exist. A fragment that is no step's reactant has seldom had such a start.", "Of 161 random states and tops on covered faces, a search twice as long from another seed found one lower by over 0.1 eV for 29 (18%), by 1.12 eV at most, and only a higher one for 25. It found one for 1 of the 2 that had none.", "In 14 random cases with no spin in the narrower cells, VASP's r²SCAN+rVV10 gave the saddles' heights over their two ends within 0.008 eV of this program's on average (1.0% of their mean size), and 0.04 eV at worst."], "search": "The learned potential PET-MAD relaxed 56 starts, and then 32 changes to the lowest. The starts brought the free molecule down onto the layer or into a hole in it, or took its poses from the clean face, so a lower form may lie behind a barrier. Some were set aside, as it broke up (16 starts); it bonded to a spectator (1 start); a spectator broke up (1 start). Another learned potential relaxed the lowest again. DFT relaxed 4 of the proposed structures.", "reaction": "H2(g) → H2*", "its_energy_eV": {"covered": {"rev-vdW-DF2": -0.08, "r²SCAN+rVV10": -0.07, "optB88-vdW": -0.11, "RPBE": 0.01, "range": "0.12 eV, of values near zero (0.04 eV without RPBE)", "signs": "too near zero to tell"}, "clean": {"rev-vdW-DF2": -0.61, "r²SCAN+rVV10": -0.76, "optB88-vdW": -0.55, "RPBE": -0.41}}, "rise_from_the_clean_face_eV": {"rev-vdW-DF2": 0.53, "r²SCAN+rVV10": 0.69, "optB88-vdW": 0.44, "RPBE": 0.42, "range": "0.27 eV, 52% of their mean size (0.25 eV without RPBE)", "signs": "agree"}, "entrance": {"about": "A rough estimate of what it costs to get through the layer. PET-MAD pressed the molecule through the layer onto the slab and lifted it off in several ways, and DFT relaxed only the highest point of the lowest one or two, with the height of its centre held and springs that keep its bonds from stretching far, which can raise it. A point whose layer then moved by over 0.8 Å is passed over, so the easiest way in may be lower. It lay 2.3 Å from the slab. That is no saddle, it includes any rearranging of the layer, and the factor has no entropy. The layer moved by up to 0.7 Å in that relaxation, so a point further in may lie higher.", "above_the_free_molecule_eV": {"rev-vdW-DF2": 0.37, "r²SCAN+rVV10": 0.3, "optB88-vdW": 0.37, "RPBE": 0.52, "range": "0.22 eV, 56% of their mean size (0.07 eV without RPBE)", "signs": "agree"}, "°C": [200, 300, 400], "log10_Boltzmann_factor": {"rev-vdW-DF2": [-3.9, -3.2, -2.8], "r²SCAN+rVV10": [-3.1, -2.6, -2.2], "optB88-vdW": [-3.9, -3.3, -2.8], "RPBE": [-5.6, -4.6, -3.9], "range": [2.5, 2.0, 1.7], "range_without_RPBE": [0.8, 0.7, 0.6]}}, "in_rev-vdW-DF2": {"bonded": "it lies clear of the slab", "bonded_on_the_clean_face": "H to 1 Ru (×2)", "bonds_to_the_slab_Å": "none, and the nearest contact is 5.08 Å", "own_bonds_Å": {"H1–H2": 0.75}, "bader_charge_e": -0.0, "bader_charges_e": {"H1": -0.01, "H2": 0.01}, "work_function_eV": {"the_layer_alone": 3.4, "with_it": 3.4}, "wavenumbers_cm-1": "89 127 143 171 190 4267", "to_the_nearest_spectators_Å": ["H2–H(l) 2.82", "H2–C(l) 2.92", "H2–H(l) 3.94"], "structure_Å": "H1 0.00 0.00 4.86; H2 -0.17 -0.05 4.13; H(l) 2.35 -0.50 2.93; C(l) -1.33 0.26 1.47; H(l) 0.11 3.52 2.49"}, "notes": ["Some of the clean face's values are from a cell of another width.", "H2* is bound differently on the clean face (H to 1 Ru (×2)), so the two faces' values are of unlike states."], "doubts": ["Some of these results are doubtful; see the notes after them."], "notes_on_the_results": {"doubts": ["In rev-vdW-DF2 1 of 4 starts of H2* didn't stay as they were. The lowest of those became 2 H*, 0.62 eV below the given state, which may be short-lived.", "On PET-MAD 18 of 56 starts of H2* broke up, so it may split where it reaches the slab, as most of those starts put it in a ready hole in the layer. Its state is only the lowest that stayed whole.", "On PET-MAD 29 of 40 starts of H2* on the clean face broke up, so it may split as it lands. Its state is only the lowest that stayed whole."]}, "run_times": ["a search for a fragment's layers with the learned potential PET-MAD (190 atoms): 4,506 s on 16 vCPUs (AMD EPYC).", "anneals by molecular dynamics, and relaxations with a learned potential, and not DFT (172 atoms): 123 s on one shared H100.", "relaxations with a learned potential, and not DFT, 2 runs (172 to 174 atoms): 2 s each on one shared H100.", "rev-vdW-DF2 relaxation of a slab in our DFT code, 8 runs (172 to 174 atoms): 469 to 2,294 s each on 16 vCPUs (AMD EPYC, Intel Xeon).", "rev-vdW-DF2 single point on a slab in our DFT code, with a search for lower electronic states, 5 runs (172 to 174 atoms): 185 to 2,051 s each on 16 vCPUs (AMD EPYC, Intel Xeon).", "a search for a fragment's poses with the learned potential PET-MAD (102 atoms): 306 s on 16 vCPUs (AMD EPYC).", "a search for a fragment's poses among spectators with the learned potential PET-MAD (174 atoms): 2,111 s on 16 vCPUs (AMD EPYC).", "r²SCAN+rVV10 single point on a slab in our DFT code, with a search for lower electronic states, 3 runs (172 to 174 atoms): 434 to 1,009 s each on 16 vCPUs (Intel Xeon).", "optB88-vdW single point on a slab in our DFT code, with a search for lower electronic states, 3 runs (172 to 174 atoms): 95 to 332 s each on 16 vCPUs (AMD EPYC, Intel Xeon).", "RPBE single point on a slab in our DFT code, with a search for lower electronic states, 3 runs (172 to 174 atoms): 74 to 83 s each on 16 vCPUs (Intel Xeon).", "rev-vdW-DF2 force constants of an adsorbate by finite differences in our DFT code (174 atoms): 436 s on 16 vCPUs (AMD EPYC).", "rev-vdW-DF2 relaxation with a molecule's height held in our DFT code, with the learned potential PET-MAD choosing the steps, 2 runs (174 atoms): 320 to 419 s each on 16 vCPUs (AMD EPYC, Intel Xeon)."]}